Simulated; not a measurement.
{"formula": "Sr2Pd3Sb2", "space_group": "C2/m", "property": "electric field gradients and quadrupole couplings", "method": {"name": "r²SCAN", "program": "our DFT code", "known_error": "In our tests on 74 crystals, 83 quadrupole couplings of various elements lay typically 10% from the measured ones, and within 25% four times in five, though small ones can be far off."}, "notes": ["The gradients are for atoms at rest. Vzz is the tensor's principal value of largest size. A coupling is the size of eQVzz/h, for the isotope's tabulated quadrupole moment Q (Stone, IAEA, INDC(NDS)-0833, 2021). A site's number counts its element's sites in the structure's order.", "Spin–orbit coupling is left out, which can move the gradients at and beside Sb. In our tests it moved some heavy elements' by next to nothing, and Bi's in Bi₂Se₃ by over half."], "caution": "Some of these results are doubtful; see the notes after them.", "structure": {"cell": {"a": 11.479, "b": 4.446, "c": 7.226, "beta": 113.84}, "sites": [["Sr", "4i", 0.3666, 0, 0.2473], ["Pd", "2a", 0, 0, 0], ["Pd", "4i", 0.1349, 0, 0.4262], ["Sb", "4i", 0.3542, 0, 0.7725]], "relaxed_in": "r²SCAN", "starting_structure": "a calculated one from the Alexandria database"}, "values": {"sites": {"Sr": {"Vzz_1e21_V_per_m2": 5.17, "asymmetry": 0.54, "isotope": "87Sr", "quadrupole_coupling_size_MHz": 38.1, "highest_NQR_line_MHz": 6.2}, "Pd1": {"Vzz_1e21_V_per_m2": 6.87, "asymmetry": 0.75, "isotope": "105Pd", "quadrupole_coupling_size_MHz": 110, "highest_NQR_line_MHz": 30.3}, "Pd2": {"Vzz_1e21_V_per_m2": 4.86, "asymmetry": 0.27, "isotope": "105Pd", "quadrupole_coupling_size_MHz": 77.6, "highest_NQR_line_MHz": 22.9}, "Sb": {"Vzz_1e21_V_per_m2": -17.0, "asymmetry": 0.65, "Vzz_axis": "at 63° to its shortest bond (to Pd)", "isotope": "121Sb", "quadrupole_coupling_size_MHz": 223, "highest_NQR_line_MHz": 62.6}}}, "ground_state": {"method": "r²SCAN", "program": "our DFT code", "energy_above_hull_meV_per_atom": 121, "magnetic_order": "none"}, "notes_on_the_results": {"notes": ["By Löwdin's projections, Sb's p orbital along the axis of Vzz holds 1.33 electrons, and the two across it 1.14 each on average. These counts move charge from anions to cations, so they compare only between sites with like neighbours, and to about 0.03 electron. In our tests an imbalance of under 0.2 electron followed the gradient poorly.", "The gradient at Pd1 and Pd2 is what is left of large parts that cancel. In our repeats of gradients over 0.3 × 10²¹ V/m² that passed our other checks, our DFT code's and VASP's sizes differed by over a quarter at 3 of 36 sites of Pd and 12 of 55 of Pt.", "At Sr, Pd1 and Pd2, a coarser mesh of k-points may change the gradient by up to a quarter, or by 0.04 × 10²¹ V/m² where it is small."]}, "run_times": {"this_property": ["Our DFT code, r²SCAN single point with electric field gradients, 2 runs (7 atoms): 23 s (1,152 k-points) and 49 s (2,400 k-points) on 16 vCPUs (Intel Xeon).", "Our DFT code, r²SCAN single point (7 atoms, 525 k-points): 16 s on 16 vCPUs (Intel Xeon).", "Together these used 23 vCPU-minutes."]}}